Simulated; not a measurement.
{"formula": "Ti2BiSb3", "space_group": "Fmm2", "property": "relaxed structure and formation energy", "method": {"name": "r²SCAN", "program": "our DFT code", "known_error": "On compounds other than oxides and halides in our tests, it missed measured formation enthalpies by 0.06 eV per atom and volumes by 1.6% on average. Its competing phases and elements may have used any of our builds. Put on one zero, their energies agreed within 0.13 meV per atom in nine of ten, but about one magnetic run in fifty ended in another state."}, "notes": ["A learned potential took the relaxation's first steps, and DFT finished it. No distortion of lower symmetry was looked for, except any that an order of spins or orbitals brings, so the crystal may be unstable against one.", "The hull is built from a list of measured and predicted phases of these elements, in the same method. Most of those were relaxed by a learned potential and then loosely by DFT, which in a few left the potential's cell as it was.", "In our tests the cohesive energies of 22 transition metals missed by 0.4 eV per atom on average, and a compound carries its elements' errors in proportion.", "Without spin–orbit coupling, which lowers free atoms of Tl, Pb, Bi and Po, the cohesive energy is too high.", "The states at the Fermi level are averaged over about 0.1 eV.", "A label such as Sb1 counts that element's sites, in the structure's order.", "Our list of phases has no other structure of this formula, so none was compared."], "values": {"formation_energy_eV_per_atom": -0.344, "energy_above_hull_meV_per_atom": 54, "cohesive_energy_eV_per_atom": 3.56, "band_gap_eV": 0.0, "states_at_fermi_level_per_eV_per_atom": 0.22, "unenhanced_sommerfeld_coefficient_mJ_per_K2_per_mol_of_atoms": 0.52, "density_g_per_cm3": 8.31, "volume_Å3_per_atom": 22.31, "magnetic_order": "none", "formation_energy_with_spin_orbit_eV_per_atom": -0.327, "band_gap_with_spin_orbit_eV": 0.0, "states_at_fermi_level_with_spin_orbit_per_eV_per_atom": 0.24, "dimensions_of_bonding": 3, "is_polar": true, "nearest_neighbours_Å": {"Ti–Ti": 2.92, "Sb–Sb": 2.93, "Bi–Sb": 2.94}, "neighbours": {"Ti": "2 Ti at 2.92 Å, 6 Sb (2 at 2.94 and 4 at 2.95 Å) and 2 Bi at 2.97 Å", "Bi": "3 Sb (1 at 2.94 and 2 at 3.44 Å) and 4 Ti at 2.97 Å", "Sb1": "3 Bi (1 at 2.94 and 2 at 3.44 Å) and 4 Ti at 2.95 Å", "Sb2": "7 Sb (1 at 2.93 and 6 at 3.48 to 3.68 Å) and 4 Ti (2 at 2.94 and 2 at 2.95 Å)"}, "lowest_mixture_of_other_formulas": [{"formula": "TiSb2", "space_group": "I4/mcm", "share_of_atoms": 0.5, "formation_energy_eV_per_atom": -0.417, "structure_is_from": "the Materials Project"}, {"formula": "TiSb", "space_group": "P6_3/mmc", "share_of_atoms": 0.333, "formation_energy_eV_per_atom": -0.567, "structure_is_from": "the Materials Project"}, {"formula": "Bi", "share_of_atoms": 0.167}], "energy_above_that_mixture_meV_per_atom": 54}, "structure": {"cell": {"a": 5.837, "b": 9.642, "c": 9.514}, "sites": [["Ti", "8b", 0.25, 0.25, 0], ["Bi", "4a", 0, 0, 0.0997], ["Sb", "4a", 0, 0, 0.4085], ["Sb", "8c", 0, 0.1517, 0.7506]], "relaxed_in": "r²SCAN", "before_relaxation": {"source": "a calculated one from the Open Quantum Materials Database", "space_group": "Fmm2", "cell": {"a": 5.814, "b": 9.671, "c": 9.548}, "sites": [["Ti", "8b", 0.25, 0.25, 0], ["Bi", "4a", 0, 0, 0.0986], ["Sb", "4a", 0, 0, 0.4092], ["Sb", "8c", 0, 0.153, 0.7509]]}}, "notes_on_the_results": {"notes": ["The values with spin–orbit coupling rest on a further run, with no atom moved. All the others leave it out. In our tests on six compounds, our DFT code and VASP differed by 0.01 eV per atom on average in the coupling's effect on the formation energy. The coupling's change in the states at the Fermi level is only rough, above all near a band's edge, since its tetrahedra aren't corrected for the bands' curvature.", "The formation energy is relative to ω-Ti (lower in r²SCAN than its usual form), rhombohedral Bi and rhombohedral Sb.", "No lower state came from starting with parallel spins.", "It has no gap, as the valence and conduction bands overlap, by at least 0.66 eV.", "With spin–orbit coupling it has no gap, as the valence and conduction bands overlap by at least 0.67 eV. Without it there is none, as they overlap by at least 0.66 eV. The two overlaps come from different k-points, so a change in them needn't all be the coupling's."]}, "run_times": {"relaxation_and_ground_state": ["The learned potential PET-MAD, first guess at the structure, which DFT may not use (6 atoms): 8 s on 4 vCPUs (AMD EPYC).", "Our DFT code, r²SCAN single point, 5 runs (6 atoms): from 20 s (240 k-points, light settings) to 37 s (240 k-points, spin-polarised, light settings) on 4 vCPUs (Intel Xeon), summing to 2.4 min.", "Our DFT code, r²SCAN relaxation (6 atoms, 288 k-points, 5 steps): 43 s on 4 vCPUs (Intel Xeon).", "Our DFT code, r²SCAN single point with band energies, 2 runs (6 atoms, 7×7×7 k-mesh): 15 s (bands at 280 k-points) and 28 s (bands at 867 k-points) on 16 vCPUs (Intel Xeon).", "Our DFT code, r²SCAN single point with band energies, 2 runs (6 atoms, 7×7×7 k-mesh): 32 s (bands at 34 k-points) and 34 s (bands at 48 k-points) on 4 vCPUs (Intel Xeon).", "Our DFT code, r²SCAN single point with density of states (6 atoms, 135 k-points, 1,080-point k-mesh for the density of states): 45 s on 4 vCPUs (Intel Xeon).", "Our DFT code, r²SCAN+SOC single point with density of states (6 atoms, 135 k-points, 1,080-point k-mesh for the density of states): 34 s on 16 vCPUs (Intel Xeon).", "Our DFT code, r²SCAN+SOC single point with band energies (6 atoms, 135 k-points, bands at 12 k-points): 51 s on 4 vCPUs (Intel Xeon).", "Together these used 44 vCPU-minutes."]}}